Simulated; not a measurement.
{"layers_of": "cod", "formula": "C8H12", "series": "Only the coverage changes.", "abbreviations": {"cod": "1,5-cyclooctadiene, C8H12"}, "face": "Ir(111)", "about": "Part of a network of reactions for the thermal atomic layer deposition of Ir on itself. The slab was cut from the crystal at rev-vdW-DF2's lattice (a = 3.859 Å), and is 11.1 Å thick, with its lowest 67% of atoms held. In rev-vdW-DF2's tests of this slab with Cl, CO and an adatom, a finer k-mesh than the energies' moved an energy of adsorption by up to 0.02 eV (1.0%), a wider cell (where the site was the same) by 0.05 eV (2.3%), and more held layers by 0.06 eV (2.9%), where the percentages are of those energies' mean size.", "method": "Plane-wave PAW DFT in our DFT code. rev-vdW-DF2 made the structures and vibrations, from starts that learned potentials proposed, and r²SCAN+rVV10, optB88-vdW and RPBE are single points on those structures. optB88-vdW is close kin to rev-vdW-DF2, so their agreement shows little. RPBE has no dispersion, so it binds large fragments too weakly, to the slab and to each other. A star marks what is adsorbed. Energies are electronic, with no zero-point energy unless they say so. PET-MAD ran with D3 dispersion. The slab is Ir150, with its lowest 100 atoms held, in a cell of 1.61 nm² by 32.5 Å, with a dipole correction. Its k-mesh is 2×2 shifted for structures and 3×3 shifted for energies, which are extrapolated from a Gaussian smearing of 0.2 eV. Each energy had a search for lower electronic states. rev-vdW-DF2's also tested for a magnet, and the other methods have spin only where it found one. Each layer is the lowest that was found with every copy whole and touching the slab, and with no atom of the slab over about 1.8 Å from its site. It has to repeat with the cell, so an order that doesn't fit is missed. Copies may not come within bonding distance, of about 1.25 single bonds, except by metal, Si or B atoms, or as bare P. Nothing here tests a layer against breaking up, or against a compound of the film. The cell holds only a few copies, and some counts can't pack evenly in it. So where the binding jumps, and by how much, depends on the cell as well as on the ligand. ", "known_errors": ["Against 9 binding energies of H, O and small molecules on Ru, Rh and Ir, derived from measurements, the mean absolute error was 0.33 eV (29% of the mean size) in rev-vdW-DF2, 0.49 (43%) in r²SCAN+rVV10, 0.33 (29%) in optB88-vdW and 0.29 (25%) in RPBE. In rev-vdW-DF2, all of them were too strong. RPBE's error is mostly that of NH₃ and two alkanes, which it binds too weakly or not at all. In rev-vdW-DF2, 7 differences between them of over 0.2 eV (0.61 on average) were 25% off, and 100% had the right sign. So rev-vdW-DF2 missed our pass mark (0.2 eV and 25%, with differences under 50% off and 85% right in sign). Trends between faces are barely tested. No measured case had a halogen, a precursor or a large ligand, or was on Mo or a compound.", "Against the 7 densest layers seen in vacuum on Ru and Rh, the mean absolute error was 0.10 of a layer (17% of the mean size) in rev-vdW-DF2, 0.14 (23%) in r²SCAN+rVV10, 0.10 (17%) in optB88-vdW and 0.08 (14%) in RPBE. Ours end where one more molecule binds by under 30 kT, partly at assumed temperatures, and Cl's and Br's were 56% and 31% too dense in rev-vdW-DF2, though slow sticking may limit the measured ones. Against 2 measured falls of binding with coverage on Ru, the mean absolute error was 0.18 eV (41% of the mean size) in rev-vdW-DF2, 0.15 (34%) in r²SCAN+rVV10, 0.18 (40%) in optB88-vdW and 0.07 (16%) in RPBE. So rev-vdW-DF2 met our pass mark (20% in the layers, and 0.2 eV and 50% in the falls). No measured case was of a large ligand, or on Mo or a compound.", "For 42 random fragments and faces, a search twice as long from another seed differed by 0.010 eV a copy on average over 216 counts (4% of their mean change with coverage), and 0.24 at worst, where no atom of the slab had moved by over 0.8 Å. Where one had, it was 0.037 eV a copy on average over 69 counts (11% of their mean change with coverage), and 0.23 at worst.", "In 54 random cases with no spin in the narrower cells, VASP's r²SCAN+rVV10 gave the changes in a copy's mean energy with coverage within 0.011 eV of this program's on average (2.4% of their mean size), and 0.05 eV at worst."], "search": "At each count the learned potential PET-MAD began 64 to 112 relaxations, of ordered and random arrangements and of changes to the lowest. Another learned potential also ranked the lowest, with short anneals. DFT relaxed up to 5 of each count, and a lower one may exist.", "reaction": "cod(g) → cod*", "how_to_read": "A further copy's energy is the mean for those added since the row before. Structures have z from the clean slab's highest atom, and leave out H. Distances between copies leave out H.", "clean_face_in_rev-vdW-DF2": {"sides_Å": [[13.64, 0.0], [-6.82, 11.82]], "repeats_of_its_smallest_cell": 25, "work_function_eV": 5.75, "highest_atoms_Å": "Ir 0.00 0.00 -2.18; Ir -1.36 2.36 -2.18; Ir -2.73 4.72 -2.18; Ir -4.09 7.09 -2.18; Ir -5.45 9.45 -2.18; Ir 2.73 0.00 -2.18; Ir 1.37 2.36 -2.18; Ir 0.00 4.72 -2.18; Ir -1.36 7.09 -2.18; Ir -2.73 9.45 -2.18; Ir 5.46 0.00 -2.18; Ir 4.10 2.36 -2.18; Ir 2.73 4.72 -2.18; Ir 1.37 7.09 -2.18; Ir 0.00 9.45 -2.18; Ir 8.19 0.00 -2.18; Ir 6.82 2.36 -2.18; Ir 5.46 4.72 -2.18; Ir 4.10 7.09 -2.18; Ir 2.73 9.45 -2.18; Ir 10.92 0.00 -2.18; Ir 9.55 2.36 -2.18; Ir 8.19 4.72 -2.18; Ir 6.82 7.09 -2.18; Ir 5.46 9.45 -2.18; Ir 0.00 1.57 0.00; Ir -1.36 3.94 0.00; Ir -2.73 6.30 0.00; Ir -4.09 8.66 0.00; Ir -5.46 11.03 0.00; Ir 2.73 1.57 0.00; Ir 1.37 3.94 0.00; Ir 0.00 6.30 0.00; Ir -1.36 8.66 0.00; Ir -2.73 11.03 0.00; Ir 5.46 1.57 0.00; Ir 4.09 3.94 0.00; Ir 2.73 6.30 0.00; Ir 1.37 8.66 0.00; Ir 0.00 11.03 0.00; Ir 8.19 1.57 0.00; Ir 6.82 3.94 0.00; Ir 5.46 6.30 0.00; Ir 4.09 8.66 0.00; Ir 2.73 11.03 0.00; Ir 10.92 1.57 0.00; Ir 9.55 3.94 0.00; Ir 8.19 6.30 0.00; Ir 6.82 8.66 0.00; Ir 5.46 11.03 0.00"}, "layers": [{"copies": 1, "per_nm²": 0.6, "each_further_copy_eV": {"rev-vdW-DF2": -2.13, "r²SCAN+rVV10": -2.59, "optB88-vdW": -2.01, "RPBE": -0.01, "range": "2.58 eV, 153% of their mean size (0.58 eV without RPBE)", "signs": "too near zero to tell"}, "in_rev-vdW-DF2": {"copies_by_their_bonds": {"C to 1 Ir (×4)": 1}, "bonds_to_the_slab_Å": {"C–Ir": "2.16 to 2.21"}, "mean_bader_charge_e": -0.04, "work_function_eV": 4.81, "largest_move_of_a_slab_atom_Å": 0.27, "structure_Å": "C 1.86 10.71 2.28; C 2.57 11.94 2.28; C 3.83 12.40 2.95; C 5.00 11.46 3.20; C 5.36 10.39 2.17; C 4.60 9.07 2.17; C 3.50 8.84 3.20; C 2.09 9.39 2.95"}}, {"copies": 2, "per_nm²": 1.2, "each_further_copy_eV": {"rev-vdW-DF2": -1.95, "r²SCAN+rVV10": -2.35, "optB88-vdW": -1.87, "RPBE": 0.3, "range": "2.65 eV, 164% of their mean size (0.48 eV without RPBE)", "signs": "differ, but only by RPBE's"}, "mean_of_all_copies_eV": {"rev-vdW-DF2": -2.04, "r²SCAN+rVV10": -2.47, "optB88-vdW": -1.94, "RPBE": 0.15}, "in_rev-vdW-DF2": {"copies_by_their_bonds": {"C to 1 Ir (×4)": 2}, "bonds_to_the_slab_Å": {"C–Ir": "2.15 to 2.20"}, "to_the_nearest_other_copy_Å": "4.07", "mean_bader_charge_e": -0.18, "work_function_eV": 4.35, "largest_move_of_a_slab_atom_Å": 0.28, "structure_Å": "C -4.87 11.01 2.16; C -3.42 11.45 2.12; C -2.47 11.00 3.24; C -1.54 9.78 3.05; C -1.97 8.61 2.17; C -3.41 8.18 2.10; C -4.39 8.60 3.20; C -5.31 9.83 3.02; C 11.06 2.48 2.30; C 11.78 1.25 2.29; C 11.56 -0.07 2.96; C 10.16 -0.62 3.21; C 9.05 -0.40 2.18; C 8.28 0.91 2.17; C 8.62 1.99 3.20; C 9.80 2.93 2.98"}}, {"copies": 3, "per_nm²": 1.9, "each_further_copy_eV": {"rev-vdW-DF2": -1.87, "r²SCAN+rVV10": -2.25, "optB88-vdW": -1.83, "RPBE": 0.45, "range": "2.70 eV, 169% of their mean size (0.42 eV without RPBE)", "signs": "differ, but only by RPBE's"}, "mean_of_all_copies_eV": {"rev-vdW-DF2": -1.98, "r²SCAN+rVV10": -2.4, "optB88-vdW": -1.9, "RPBE": 0.25}, "in_rev-vdW-DF2": {"copies_by_their_bonds": {"C to 1 Ir (×4)": 3}, "bonds_to_the_slab_Å": {"C–Ir": "2.15 to 2.20"}, "to_the_nearest_other_copy_Å": "4.07 to 4.17", "mean_bader_charge_e": -0.26, "work_function_eV": 4.05, "largest_move_of_a_slab_atom_Å": 0.3, "structure_Å": "C 7.32 5.98 2.30; C 8.05 7.20 2.31; C 9.31 7.64 3.00; C 10.49 6.69 3.21; C 10.83 5.63 2.17; C 10.04 4.32 2.17; C 8.95 4.10 3.21; C 7.54 4.65 2.98; C 0.61 1.51 2.17; C 2.07 1.10 2.10; C 3.04 1.53 3.20; C 3.94 2.77 3.03; C 3.49 3.95 2.17; C 2.04 4.35 2.12; C 1.09 3.90 3.24; C 0.18 2.68 3.05; C 3.84 9.24 2.17; C 3.47 10.71 2.10; C 2.61 11.33 3.21; C 1.08 11.48 3.03; C 0.30 10.50 2.17; C 0.67 9.03 2.12; C 1.53 8.43 3.23; C 3.06 8.29 3.07"}}, {"copies": 4, "per_nm²": 2.5, "each_further_copy_eV": {"rev-vdW-DF2": -1.34, "r²SCAN+rVV10": -1.43, "optB88-vdW": -1.65, "RPBE": -0.78, "range": "0.87 eV, 67% of their mean size (0.31 eV without RPBE)", "signs": "agree"}, "mean_of_all_copies_eV": {"rev-vdW-DF2": -1.82, "r²SCAN+rVV10": -2.16, "optB88-vdW": -1.84, "RPBE": -0.01}, "in_rev-vdW-DF2": {"copies_by_their_bonds": {"C to 1 Ir (×2)": 3, "C to 1 Ir (×3); C to 2 Ir; H to 1 Ir": 1}, "bonds_to_the_slab_Å": {"C–Ir": "2.13 to 2.38", "H–Ir": "1.82"}, "to_the_nearest_other_copy_Å": "3.81 to 4.16", "mean_bader_charge_e": -0.19, "work_function_eV": 4.44, "largest_move_of_a_slab_atom_Å": 0.33, "structure_Å": "C 1.72 9.17 2.19; C 2.44 10.50 2.20; C 3.76 10.52 2.99; C 3.57 10.51 4.53; C 3.11 9.19 5.11; C 1.85 8.75 5.12; C 0.69 9.48 4.52; C 0.45 9.09 3.04; C -4.84 11.07 2.18; C -3.33 10.96 2.20; C -2.57 12.01 3.01; C -2.74 11.85 4.55; C -4.10 12.22 5.08; C -5.17 11.42 5.10; C -5.19 10.04 4.51; C -5.60 10.05 3.02; C -2.35 2.90 1.95; C -3.74 3.46 2.15; C -3.93 4.48 3.26; C -3.45 5.92 3.07; C -2.27 6.17 2.14; C -1.10 5.22 2.08; C -0.76 4.32 3.28; C -1.34 2.90 3.11; C 4.45 4.48 2.19; C 5.02 5.88 2.18; C 6.29 6.13 3.00; C 6.09 6.09 4.54; C 5.81 4.72 5.11; C 4.61 4.12 5.12; C 3.37 4.71 4.52; C 3.19 4.30 3.04"}}, {"copies": 5, "per_nm²": 3.1, "each_further_copy_eV": {"rev-vdW-DF2": -1.61, "r²SCAN+rVV10": -1.83, "optB88-vdW": -1.96, "RPBE": 0.61, "range": "2.57 eV, 171% of their mean size (0.35 eV without RPBE)", "signs": "differ, but only by RPBE's"}, "mean_of_all_copies_eV": {"rev-vdW-DF2": -1.78, "r²SCAN+rVV10": -2.09, "optB88-vdW": -1.86, "RPBE": 0.12}, "in_rev-vdW-DF2": {"copies_by_their_bonds": {"C to 1 Ir (×2)": 5}, "bonds_to_the_slab_Å": {"C–Ir": "2.15 to 2.16"}, "to_the_nearest_other_copy_Å": "3.51", "mean_bader_charge_e": -0.15, "work_function_eV": 4.62, "largest_move_of_a_slab_atom_Å": 0.12, "structure_Å": "C 11.96 3.41 2.19; C 11.21 2.10 2.17; C 11.86 0.97 2.98; C 11.70 1.13 4.51; C 12.47 2.24 5.17; C 12.12 3.53 5.18; C 10.94 4.09 4.45; C 11.29 4.52 3.00; C 2.41 5.77 2.19; C 1.66 4.46 2.17; C 2.31 3.34 2.97; C 2.16 3.49 4.51; C 2.92 4.60 5.17; C 2.56 5.89 5.18; C 1.38 6.45 4.45; C 1.74 6.88 3.00; C 6.50 8.13 2.19; C 5.75 6.83 2.17; C 6.40 5.70 2.98; C 6.24 5.85 4.51; C 7.01 6.96 5.17; C 6.66 8.25 5.18; C 5.48 8.82 4.45; C 5.83 9.24 3.00; C -3.05 10.50 2.19; C -3.80 9.19 2.17; C -3.15 8.06 2.97; C -3.30 8.21 4.51; C -2.53 9.32 5.17; C -2.89 10.62 5.18; C -4.07 11.17 4.45; C -3.72 11.61 3.00; C 7.86 1.05 2.19; C 7.12 -0.26 2.17; C 7.77 -1.39 2.98; C 7.61 -1.24 4.51; C 8.38 -0.13 5.17; C 8.02 1.17 5.18; C 6.84 1.72 4.45; C 7.19 2.15 3.00"}}, {"copies": 6, "per_nm²": 3.7, "each_further_copy_eV": {"rev-vdW-DF2": 1.51, "r²SCAN+rVV10": 1.16, "optB88-vdW": 1.36, "RPBE": 5.06, "range": "3.90 eV, 172% of their mean size (0.35 eV without RPBE)", "signs": "agree"}, "mean_of_all_copies_eV": {"rev-vdW-DF2": -1.23, "r²SCAN+rVV10": -1.55, "optB88-vdW": -1.33, "RPBE": 0.94}, "in_rev-vdW-DF2": {"copies_by_their_bonds": {"C to 1 Ir (×2)": 6}, "bonds_to_the_slab_Å": {"C–Ir": "2.11 to 2.24"}, "to_the_nearest_other_copy_Å": "3.05 to 3.31", "mean_bader_charge_e": -0.15, "work_function_eV": 4.35, "largest_move_of_a_slab_atom_Å": 0.36, "structure_Å": "C 6.87 8.23 2.14; C 7.74 7.01 2.20; C 7.19 5.87 3.05; C 7.21 6.08 4.59; C 6.22 7.07 5.14; C 6.36 8.40 5.12; C 7.51 9.11 4.48; C 7.25 9.43 2.99; C 1.31 3.16 2.15; C 0.21 2.14 2.17; C 0.46 0.93 3.05; C -0.02 1.09 4.52; C 1.00 1.66 5.47; C 1.41 2.94 5.46; C 0.79 3.99 4.59; C 1.33 4.30 3.17; C 3.18 8.37 2.24; C 1.68 8.52 2.12; C 1.02 9.62 2.93; C 0.74 9.22 4.40; C 1.92 9.08 5.31; C 2.82 8.09 5.29; C 2.77 6.93 4.34; C 3.52 7.08 2.99; C 10.32 1.29 2.17; C 8.82 1.47 2.17; C 8.36 2.60 3.06; C 8.28 2.23 4.56; C 9.55 2.08 5.36; C 10.43 1.07 5.27; C 10.27 -0.10 4.35; C 10.77 0.03 2.89; C 5.19 1.45 2.14; C 4.13 0.39 2.16; C 4.19 -0.61 3.31; C 3.83 -0.05 4.71; C 4.88 0.76 5.40; C 5.05 2.08 5.19; C 4.28 2.85 4.17; C 4.86 2.82 2.75; C -2.04 6.91 2.34; C -2.85 5.75 2.45; C -2.24 4.61 3.21; C -2.46 4.84 4.73; C -1.65 5.89 5.44; C -1.79 7.22 5.35; C -2.81 7.93 4.50; C -2.46 8.18 3.01"}}, {"copies": 7, "per_nm²": 4.3, "each_further_copy_eV": {"rev-vdW-DF2": 4.21, "r²SCAN+rVV10": 3.8, "optB88-vdW": 4.27, "RPBE": 8.45, "range": "4.65 eV, 90% of their mean size (0.47 eV without RPBE)", "signs": "agree"}, "mean_of_all_copies_eV": {"rev-vdW-DF2": -0.45, "r²SCAN+rVV10": -0.79, "optB88-vdW": -0.53, "RPBE": 2.01}, "in_rev-vdW-DF2": {"copies_by_their_bonds": {"C to 1 Ir (×2)": 7}, "bonds_to_the_slab_Å": {"C–Ir": "2.09 to 2.32"}, "to_the_nearest_other_copy_Å": "2.93 to 3.12", "mean_bader_charge_e": -0.17, "work_function_eV": 4.37, "largest_move_of_a_slab_atom_Å": 0.3, "structure_Å": "C -3.04 10.90 2.19; C -4.51 11.01 2.43; C -4.71 11.90 3.69; C -4.83 11.18 5.07; C -3.57 11.06 5.87; C -2.62 10.20 5.49; C -2.82 9.32 4.31; C -2.37 9.72 2.88; C 10.60 5.44 2.16; C 9.52 4.42 2.08; C 9.72 3.15 2.89; C 9.29 3.21 4.37; C 10.24 3.82 5.35; C 10.46 5.14 5.44; C 9.78 6.13 4.56; C 10.42 6.52 3.20; C 0.52 2.32 2.15; C 1.34 3.56 2.05; C 2.66 3.55 2.79; C 2.62 4.01 4.27; C 2.24 2.95 5.26; C 0.98 2.49 5.37; C -0.14 3.07 4.57; C -0.57 2.52 3.19; C 5.49 6.82 2.08; C 6.32 8.06 2.15; C 7.48 7.83 3.10; C 7.11 7.94 4.60; C 6.37 6.83 5.28; C 5.05 6.65 5.17; C 4.18 7.43 4.24; C 4.16 6.97 2.77; C 4.94 11.48 2.07; C 3.58 10.90 2.21; C 2.71 11.65 3.21; C 2.79 11.34 4.73; C 3.72 12.20 5.52; C 5.04 12.08 5.38; C 5.62 10.97 4.56; C 6.02 11.17 3.09; C 1.08 8.02 2.20; C -0.11 7.14 2.22; C -0.03 6.11 3.33; C -0.33 6.41 4.84; C 0.82 6.90 5.66; C 1.23 8.16 5.54; C 0.55 9.08 4.59; C 1.11 9.20 3.15; C 6.49 3.19 2.25; C 5.72 1.91 2.11; C 6.42 0.77 2.83; C 5.97 0.49 4.28; C 6.68 1.22 5.39; C 6.57 2.54 5.54; C 5.63 3.34 4.72; C 6.02 4.06 3.40"}}, {"copies": 8, "per_nm²": 5.0, "each_further_copy_eV": {"rev-vdW-DF2": 12.41, "r²SCAN+rVV10": 12.06, "optB88-vdW": 12.91, "RPBE": 16.99, "range": "4.93 eV, 36% of their mean size (0.85 eV without RPBE)", "signs": "agree"}, "mean_of_all_copies_eV": {"rev-vdW-DF2": 1.15, "r²SCAN+rVV10": 0.82, "optB88-vdW": 1.15, "RPBE": 3.88}, "in_rev-vdW-DF2": {"copies_by_their_bonds": {"C to 1 Ir (×2)": 6, "C to 1 Ir (×2); H to 1 Ir": 1, "C to 1 Ir; C to 2 Ir; H to 1 Ir": 1}, "bonds_to_the_slab_Å": {"C–Ir": "2.10 to 2.43", "H–Ir": "1.76 to 1.84"}, "to_the_nearest_other_copy_Å": "2.69 to 2.89", "mean_bader_charge_e": -0.19, "work_function_eV": 4.08, "largest_move_of_a_slab_atom_Å": 0.28, "structure_Å": "C -0.73 6.70 2.27; C -1.99 5.96 2.48; C -2.89 6.27 3.75; C -2.63 6.05 5.32; C -1.66 6.78 6.20; C -0.35 6.74 5.94; C 0.14 5.98 4.76; C 0.33 6.62 3.36; C 7.29 1.38 2.09; C 5.92 0.85 1.92; C 4.89 0.97 3.04; C 5.04 0.56 4.54; C 5.96 1.27 5.47; C 7.28 1.15 5.38; C 7.92 0.20 4.42; C 8.11 0.39 2.87; C 5.97 11.03 2.10; C 7.24 11.79 1.88; C 8.17 12.14 3.03; C 7.64 12.31 4.48; C 7.15 11.26 5.45; C 5.96 10.67 5.51; C 4.85 10.72 4.53; C 4.97 11.44 3.18; C 7.00 7.85 2.21; C 7.84 6.62 2.12; C 7.11 5.45 2.74; C 7.21 5.21 4.27; C 6.51 5.91 5.40; C 6.80 7.16 5.75; C 7.64 7.97 4.85; C 6.88 8.52 3.61; C 2.18 4.23 2.17; C 3.50 3.58 2.13; C 4.54 3.99 3.19; C 4.44 3.56 4.68; C 3.60 4.23 5.73; C 2.28 4.10 5.70; C 1.66 3.28 4.62; C 1.21 3.68 3.18; C -2.08 9.64 1.79; C -3.24 8.79 1.98; C -4.25 9.23 2.99; C -3.91 10.04 4.24; C -3.22 9.63 5.49; C -1.92 9.38 5.48; C -1.19 8.98 4.24; C -1.04 9.73 2.91; C 3.82 8.42 2.19; C 2.35 8.61 2.30; C 2.04 9.50 3.51; C 1.96 9.07 5.02; C 3.13 8.66 5.86; C 3.80 7.57 5.53; C 3.44 6.83 4.28; C 4.12 7.13 2.94; C 10.84 2.28 2.11; C 9.86 3.38 2.35; C 9.00 3.03 3.57; C 9.34 3.34 5.06; C 10.24 2.34 5.72; C 11.48 2.15 5.28; C 12.01 3.06 4.22; C 12.14 2.62 2.76"}}], "denser_layers": "The search stopped once further copies bound over 3.5 eV more weakly than a lone one on PET-MAD. Beyond 5 in the cell further copies are unbound against cod(g) in every method, so those rows are forced packings. A real layer may saturate well before that.", "whether_the_methods_agree_on_further_copies": {"margin_eV": 0.05, "on_each_member's_sign": {"agree": 4, "disagree": 3, "too_close_to_tell": 1}, "on_each_pair's_order": {"agree": 20, "disagree": 6, "too_close_to_tell": 2}}, "run_times": ["a search for a fragment's layers with the learned potential PET-MAD (310 atoms): 9,444 s on 16 vCPUs (AMD EPYC).", "anneals by molecular dynamics, and relaxations with a learned potential, and not DFT, 8 runs (170 to 310 atoms): 125 to 174 s each on one shared H100.", "relaxations with a learned potential, and not DFT, 8 runs (170 to 310 atoms): 2 to 3 s each on one shared H100.", "rev-vdW-DF2 relaxation of a slab in our DFT code, 32 runs (150 to 310 atoms): 177 to 795 s each on 16 vCPUs (AMD EPYC).", "a run of our DFT code that needed more memory, 3 runs (150 to 190 atoms): 257 to 278 s each on 16 vCPUs (AMD EPYC).", "rev-vdW-DF2 single point on a slab in our DFT code, with a search for lower electronic states, 9 runs (150 to 310 atoms): 861 to 1,307 s each on 32 vCPUs (AMD EPYC).", "r²SCAN+rVV10 single point on a slab in our DFT code, with a search for lower electronic states, 3 runs (150 to 190 atoms): 796 to 1,058 s each on 16 vCPUs (AMD EPYC).", "optB88-vdW single point on a slab in our DFT code, with a search for lower electronic states, 3 runs (150 to 190 atoms): 234 to 352 s each on 16 vCPUs (AMD EPYC).", "RPBE single point on a slab in our DFT code, with a search for lower electronic states, 3 runs (150 to 190 atoms): 158 to 316 s each on 16 vCPUs (AMD EPYC).", "rev-vdW-DF2 single point on a slab in our DFT code, with a search for lower electronic states (150 atoms): 92 s on 16 vCPUs (AMD EPYC).", "r²SCAN+rVV10 single point on a slab in our DFT code, with a search for lower electronic states, 6 runs (210 to 310 atoms): 507 to 736 s each on 32 vCPUs (AMD EPYC, Intel Xeon).", "optB88-vdW single point on a slab in our DFT code, with a search for lower electronic states, 6 runs (210 to 310 atoms): 158 to 266 s each on 32 vCPUs (AMD EPYC).", "RPBE single point on a slab in our DFT code, with a search for lower electronic states, 6 runs (210 to 310 atoms): 127 to 199 s each on 32 vCPUs (AMD EPYC)."]}